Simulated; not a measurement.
{"formula": "Sr3LaMg8", "space_group": "R3m", "property": "electric field gradients and quadrupole couplings", "method": {"name": "r²SCAN", "program": "dft", "known_error": "In our tests on 74 crystals, 83 quadrupole couplings of various elements lay typically 10% from the measured ones, and within 25% four times in five, though small ones can be far off."}, "notes": ["The gradients are for atoms at rest. Vzz is the tensor's principal value of largest size. A coupling is the size of eQVzz/h, for the isotope's tabulated quadrupole moment Q (Stone, IAEA, INDC(NDS)-0833, 2021). A site's number counts its element's sites in the structure's order."], "caution": "Some of these results are doubtful; see the notes after them.", "values": {"sites": {"Sr1": {"Vzz_1e21_V_per_m2": 0.07, "asymmetry": 0.0, "isotope": "87Sr", "quadrupole_coupling_size_MHz": 0.545, "highest_NQR_line_MHz": 0.091}, "Sr2": {"Vzz_1e21_V_per_m2": 0.32, "asymmetry": 0.0, "isotope": "87Sr", "quadrupole_coupling_size_MHz": 2.37, "highest_NQR_line_MHz": 0.394}, "Sr3": {"Vzz_1e21_V_per_m2": -0.31, "asymmetry": 0.0, "isotope": "87Sr", "quadrupole_coupling_size_MHz": 2.27, "highest_NQR_line_MHz": 0.379}, "La": {"Vzz_1e21_V_per_m2": -0.9, "asymmetry": 0.0, "Vzz_axis": "along c (towards a neighbouring Sr)", "isotope": "139La", "quadrupole_coupling_size_MHz": 4.48, "highest_NQR_line_MHz": 0.961}, "Mg1": {"Vzz_1e21_V_per_m2": 0.43, "asymmetry": 0.0, "isotope": "25Mg", "quadrupole_coupling_size_MHz": 2.05, "highest_NQR_line_MHz": 0.615}, "Mg2": {"Vzz_1e21_V_per_m2": 0.04, "asymmetry": 0.0, "isotope": "25Mg", "quadrupole_coupling_size_MHz": 0.211, "highest_NQR_line_MHz": 0.063}, "Mg3": {"Vzz_1e21_V_per_m2": -0.35, "asymmetry": 0.66, "isotope": "25Mg", "quadrupole_coupling_size_MHz": 1.69, "highest_NQR_line_MHz": 0.473}, "Mg4": {"Vzz_1e21_V_per_m2": -0.33, "asymmetry": 0.08, "isotope": "25Mg", "quadrupole_coupling_size_MHz": 1.59, "highest_NQR_line_MHz": 0.475}}}, "structure": {"cell": {"a": 6.375, "c": 31.268}, "sites": [["Sr", "3a", 0, 0, 0], ["Sr", "3a", 0, 0, 0.126], ["Sr", "3a", 0, 0, 0.5017], ["La", "3a", 0, 0, 0.6258], ["Mg", "3a", 0, 0, 0.3129], ["Mg", "3a", 0, 0, 0.8131], ["Mg", "9b", 0.167, 0.833, 0.8981], ["Mg", "9b", 0.1681, 0.8319, 0.3955]], "relaxed_in": "r²SCAN", "starting_structure": "a calculated one from the Alexandria database"}, "ground_state": {"method": "r²SCAN", "program": "dft", "energy_above_hull_meV_per_atom": 11, "magnetic_order": "none"}, "notes_on_the_results": {"notes": ["At La, a coarser mesh of k-points changes the gradient by 6%.", "At Sr1, Sr2, Sr3, Mg1, Mg2, Mg3 and Mg4, a coarser mesh of k-points may change the gradient by up to a quarter, or by 0.04 × 10²¹ V/m² where it is small."]}, "run_times": {"this_property": ["r²SCAN single point with electric field gradients (12 atoms, 500 k-points): 14 s on 16 vCPUs (AMD EPYC).", "r²SCAN single point with electric field gradients (12 atoms, 256 k-points): 24 s on 4 vCPUs (AMD EPYC).", "Together these used 5.3 vCPU-minutes."]}}